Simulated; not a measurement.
{"formula": "ZnBeTe2", "space_group": "Pmc2_1", "property": "Pockels effect", "method": {"name": "r²SCAN perturbation theory for χ⁽²⁾, the Raman tensors and the Born charges, and r²SCAN+rVV10 finite displacements for the vibrations at Γ, in a clamped cell at 0 K and at low optical frequency", "program": "The DFT code, with our own scripts for combining those by Veithen, Gonze and Ghosez's formula", "known_error": "In our tests on ten bulk crystals with gaps over 1.5 eV in r²SCAN, a main entry was typically 16% from the measured one and 0.6 to 1.3 times it, but three or four times off against films of AlN and GaN, and other entries were rougher."}, "notes": ["r is in Voigt's notation, with x, y and z along a, b and c. Symmetry gives the entries that aren't listed, and all change sign in the inverted crystal.", "Each largest value is over all polarisations of the light and directions of the field. The field's sense, which isn't given, is the one that makes r positive, and its parts' signs follow that.", "A field E changes the refractive index n by −n³rE/2.", "The values leave out spin–orbit coupling.", "The remaining notes are on the crystal's structure and ground state.", "The gap in r²SCAN+rVV10 is typically 20 to 30% too narrow, by our tests.", "With spin–orbit coupling a gap in r²SCAN+rVV10 is usually too narrow, so it needn't be nearer the real one than the gap without."], "values": {"largest_r_pm_per_V": 2.22, "largest_n3r_pm_per_V": 44.9, "largest_n3r_over_the_permittivity_along_the_field_pm_per_V": 4.76, "of_the_largest_r": {"light_polarised": "along c", "field": "along c", "electrons_part_pm_per_V": 2.46, "ions_part_pm_per_V": -0.23, "clamped_permittivity_along_the_field": 9.43, "vibrations_that_give_most": [{"frequency_cm-1": 102, "part_pm_per_V": 0.43, "kinetic_energy": "73% on Te and 23% on Zn"}, {"frequency_cm-1": 190, "part_pm_per_V": -0.22, "kinetic_energy": "60% on Zn and 40% on Te"}, {"frequency_cm-1": 446, "part_pm_per_V": -0.22, "kinetic_energy": "97% on Be"}]}, "r_pm_per_V": {"r33": -2.22, "r23": 1.03, "r51": 0.83, "r42": 0.82, "r13": 0.74}, "electrons_parts_pm_per_V": {"r33": -2.46, "r23": 0.87, "r51": 0.76, "r42": 0.85, "r13": 0.78}, "ions_parts_pm_per_V": {"r33": 0.23, "r23": 0.16, "r51": 0.08, "r42": -0.03, "r13": -0.04}, "refractive_indices_for_light_polarised": {"along a": 2.676, "along b": 2.697, "along c": 2.723}}, "structure": {"cell": {"a": 4.118, "b": 7.172, "c": 6.815}, "sites": [["Zn", "2a", 0, 0.1702, 0], ["Be", "2b", 0.5, 0.3381, 0.4963], ["Te", "2a", 0, 0.1796, 0.385], ["Te", "2b", 0.5, 0.3486, 0.8568]], "relaxed_in": "r²SCAN+rVV10", "starting_structure": "a calculated one from the Alexandria database"}, "ground_state": {"method": "r²SCAN+rVV10", "program": "dft", "energy_above_hull_meV_per_atom": 18, "magnetic_order": "none"}, "notes_on_the_results": {"notes": ["The electrons' response keeps r²SCAN's own gap, which is about 2.0 eV on its k-mesh, though a mesh can miss the band edges. The cell is clamped, as above its acoustic resonances, so the part that a piezoelectric strain adds is left out.", "The product n³r is largest for about the same light and field as r.", "The ratio of n³r to the clamped permittivity along the field is largest for about the same light and field as r."]}, "run_times": {"this_property": ["r²SCAN DFPT Raman tensors and χ⁽²⁾ with their ground state (8 atoms, 96 k-points, 360-point k-mesh for the density and further k-points of its own for the field's response): 4.0 min on 16 vCPUs (Intel Xeon).", "r²SCAN+rVV10 finite-difference Γ-point phonons with their ground state (8 atoms, 72 k-points): 88 s on 16 vCPUs (Intel Xeon).", "r²SCAN DFPT permittivity and Born charges with their ground state (8 atoms, 72 k-points, further k-points of its own for the field's response): 32 s on 16 vCPUs (AMD EPYC).", "Together these used 97 vCPU-minutes."]}}